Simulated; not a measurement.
{"series": "Hf0.5Zr0.5O2 with 1 X on cation sites and 1 H on anion sites, in a cell of 32 formula units, stress-free", "what_changes": "the element X", "about": "These values are gathered from the members' own records, and the series may have further members that aren't given here. A pair of members is compared in the methods that have both. The methods disagree on it if two put it in opposite orders, each by more than any stated margin, and it's otherwise too close to tell if one is within that margin. Signs are counted likewise. A percentage is null where the mean size is within the margin. Agreement between methods doesn't show that they're right.", "quantities": [{"quantity": "the monoclinic (P2₁/c) phase's energy over the polar phase's, in meV per formula unit", "methods_and_checks": ["DFT, from structures that the learned potential PET-MAD proposed. Each semilocal functional has its own relaxations, and any other method is a single point on those of r²SCAN+rVV10. The nearest checks against measurements follow, for r²SCAN+rVV10. The tetragonal phase's energy over the monoclinic's at 0 K, against the heats of that change in hot HfO2 and ZrO2: 28% too high on 2 values (mark 30%); the change is 98% off. This missed our marks. Whether the dopants with which one lab found a high remanent polarisation (Y, La, Sr, Ba, Nd, Sm and Er) favour polar over monoclinic HfO2, at 6.25%, more than those with a low one (Al, Ga, In, Mg, Co and Ni): 42 of 42 pairs go the right way. This met our marks. The order within either group wasn't tested. Which way HfO2's phases move with more Y, Sr, Ba, Mg or Ce, against experiment: 5 of 6 go the right way. This met our marks. The wrong one is Mg's."], "members": [{"member": "Al", "r²SCAN+rVV10": -33.5, "r²SCAN": -51.8, "PBEsol": -51.0, "LDA": -38.3, "HSE06": -64.3}, {"member": "Sc", "r²SCAN+rVV10": -40.7, "r²SCAN": -57.5, "PBEsol": -57.9, "LDA": -45.8}, {"member": "Y", "r²SCAN+rVV10": -35.2, "r²SCAN": -52.0, "PBEsol": -52.7, "LDA": -40.4, "HSE06": -62.7}, {"member": "La", "r²SCAN+rVV10": -24.9, "r²SCAN": -41.3, "PBEsol": -41.8, "LDA": -29.3, "HSE06": -51.2}]}, {"quantity": "the tetragonal (P4₂/nmc) phase's energy over the polar phase's, in meV per formula unit", "methods_and_checks": ["DFT, from structures that the learned potential PET-MAD proposed. Each semilocal functional has its own relaxations, and any other method is a single point on those of r²SCAN+rVV10. The nearest checks against measurements follow, for r²SCAN+rVV10. The tetragonal phase's energy over the monoclinic's at 0 K, against the heats of that change in hot HfO2 and ZrO2: 28% too high on 2 values (mark 30%); the change is 98% off. This missed our marks. Whether the dopants with which one lab found a high remanent polarisation (Y, La, Sr, Ba, Nd, Sm and Er) favour polar over monoclinic HfO2, at 6.25%, more than those with a low one (Al, Ga, In, Mg, Co and Ni): 42 of 42 pairs go the right way. This met our marks. The order within either group wasn't tested. Which way HfO2's phases move with more Y, Sr, Ba, Mg or Ce, against experiment: 5 of 6 go the right way. This met our marks. The wrong one is Mg's."], "members": [{"member": "Al", "r²SCAN+rVV10": 38.4, "r²SCAN": 39.7, "PBEsol": 37.0, "LDA": 25.0, "HSE06": 38.1}, {"member": "Sc", "r²SCAN+rVV10": 51.1, "r²SCAN": 54.0, "PBEsol": 48.0, "LDA": 36.1, "HSE06": 52.2}, {"member": "Y", "r²SCAN+rVV10": 48.6, "r²SCAN": 51.5, "PBEsol": 45.4, "LDA": 33.3, "HSE06": 49.8}, {"member": "La", "r²SCAN+rVV10": 54.8, "r²SCAN": 56.3, "PBEsol": 50.7, "LDA": 41.1, "HSE06": 54.4}], "agreement": {"margin": 2.0, "all methods": {"on_each_member's_sign": {"agree": 4, "disagree": 0}, "on_each_pair's_order": {"agree": 6, "disagree": 0}}, "r²SCAN against r²SCAN+rVV10": {"on_each_member's_sign": {"agree": 4, "disagree": 0}, "on_each_pair's_order": {"agree": 6, "disagree": 0}, "mean_difference": 2.15, "mean_absolute_difference_as_percent_of_the_mean_size": 4.5, "mean_absolute_difference_in_changes_between_members_as_percent_of_their_mean_size": 12.0}, "PBEsol against r²SCAN+rVV10": {"on_each_member's_sign": {"agree": 4, "disagree": 0}, "on_each_pair's_order": {"agree": 6, "disagree": 0}, "mean_difference": -2.95, "mean_absolute_difference_as_percent_of_the_mean_size": 6.1, "mean_absolute_difference_in_changes_between_members_as_percent_of_their_mean_size": 15.9}, "LDA against r²SCAN+rVV10": {"on_each_member's_sign": {"agree": 4, "disagree": 0}, "on_each_pair's_order": {"agree": 6, "disagree": 0}, "mean_difference": -14.3, "mean_absolute_difference_as_percent_of_the_mean_size": 29.8, "mean_absolute_difference_in_changes_between_members_as_percent_of_their_mean_size": 13.5}, "HSE06 against r²SCAN+rVV10": {"on_each_member's_sign": {"agree": 4, "disagree": 0}, "on_each_pair's_order": {"agree": 6, "disagree": 0}, "mean_difference": 0.4, "mean_absolute_difference_as_percent_of_the_mean_size": 1.6, "mean_absolute_difference_in_changes_between_members_as_percent_of_their_mean_size": 12.0}}}, {"quantity": "the polar phase's gap, in eV", "methods_and_checks": ["DFT, from structures that the learned potential PET-MAD proposed. Each semilocal functional has its own relaxations, and any other method is a single point on those of r²SCAN+rVV10. The gap counts a defect's level. The nearest checks against measurements follow. The HSE06 gap, against a film of Hf0.5Zr0.5O2: 6% too high on 1 value (mark 10%). This met our marks."], "members": [{"member": "Al", "r²SCAN+rVV10": 4.47, "r²SCAN": 4.48, "PBEsol": 3.95, "LDA": 3.95, "HSE06": 5.61}, {"member": "Sc", "r²SCAN+rVV10": 4.54, "r²SCAN": 4.54, "PBEsol": 3.99, "LDA": 4.0, "HSE06": 5.65}, {"member": "Y", "r²SCAN+rVV10": 4.55, "r²SCAN": 4.55, "PBEsol": 4.0, "LDA": 4.02, "HSE06": 5.67}, {"member": "La", "r²SCAN+rVV10": 4.5, "r²SCAN": 4.51, "PBEsol": 3.96, "LDA": 3.96, "HSE06": 5.63}], "agreement": {"margin": 0.03, "all methods": {"on_each_member's_sign": {"agree": 4, "disagree": 0}, "on_each_pair's_order": {"agree": 3, "disagree": 0, "too_close_to_tell": 3}}, "r²SCAN against r²SCAN+rVV10": {"on_each_member's_sign": {"agree": 4, "disagree": 0}, "on_each_pair's_order": {"agree": 3, "disagree": 0, "too_close_to_tell": 3}, "mean_difference": 0.005, "mean_absolute_difference_as_percent_of_the_mean_size": 0.1, "mean_absolute_difference_in_changes_between_members_as_percent_of_their_mean_size": 14.3}, "PBEsol against r²SCAN+rVV10": {"on_each_member's_sign": {"agree": 4, "disagree": 0}, "on_each_pair's_order": {"agree": 3, "disagree": 0, "too_close_to_tell": 3}, "mean_difference": -0.54, "mean_absolute_difference_as_percent_of_the_mean_size": 12.0, "mean_absolute_difference_in_changes_between_members_as_percent_of_their_mean_size": 35.7}, "LDA against r²SCAN+rVV10": {"on_each_member's_sign": {"agree": 4, "disagree": 0}, "on_each_pair's_order": {"agree": 4, "disagree": 0, "too_close_to_tell": 2}, "mean_difference": -0.532, "mean_absolute_difference_as_percent_of_the_mean_size": 11.8, "mean_absolute_difference_in_changes_between_members_as_percent_of_their_mean_size": 25.0}, "HSE06 against r²SCAN+rVV10": {"on_each_member's_sign": {"agree": 4, "disagree": 0}, "on_each_pair's_order": {"agree": 3, "disagree": 0, "too_close_to_tell": 3}, "mean_difference": 1.13, "mean_absolute_difference_as_percent_of_the_mean_size": 24.9, "mean_absolute_difference_in_changes_between_members_as_percent_of_their_mean_size": 35.7}}}, {"quantity": "the barrier to uniform reversal by the tetragonal structure, in meV per formula unit", "methods_and_checks": ["DFT, from structures that the learned potential PET-MAD proposed. Each semilocal functional has its own relaxations, and any other method is a single point on those of r²SCAN+rVV10. A barrier is its top over the starting state, so it leaves out the larger climb from any lower structure on the way. Barriers have no measured values. The nearest checks against measurements follow, for r²SCAN+rVV10. The steepest slope of a uniform reversal's energy against its polarisation, on the route where it's least, against the coercive fields along c of (111) HfO2 films with Ce, Y or Zr: 7.7 times as large on 5 values (mark 50%). This missed our marks. Films switch by nuclei and moving walls."], "members": [{"member": "Al", "r²SCAN+rVV10": 52.6, "r²SCAN": 50.1, "PBEsol": 51.2, "LDA": 51.1, "HSE06": 47.8}, {"member": "Sc", "r²SCAN+rVV10": 59.9, "r²SCAN": 59.2, "PBEsol": 57.1, "LDA": 54.5, "HSE06": 57.6}, {"member": "Y", "r²SCAN+rVV10": 57.9, "r²SCAN": 57.0, "PBEsol": 55.0, "LDA": 52.5, "HSE06": 55.6}, {"member": "La", "r²SCAN+rVV10": 62.9, "r²SCAN": 61.4, "PBEsol": 58.8, "LDA": 57.0, "HSE06": 59.7}], "agreement": {"margin": 2.0, "all methods": {"on_each_member's_sign": {"agree": 4, "disagree": 0}, "on_each_pair's_order": {"agree": 3, "disagree": 0, "too_close_to_tell": 3}}, "r²SCAN against r²SCAN+rVV10": {"on_each_member's_sign": {"agree": 4, "disagree": 0}, "on_each_pair's_order": {"agree": 5, "disagree": 0, "too_close_to_tell": 1}, "mean_difference": -1.4, "mean_absolute_difference_as_percent_of_the_mean_size": 2.4, "mean_absolute_difference_in_changes_between_members_as_percent_of_their_mean_size": 18.2}, "PBEsol against r²SCAN+rVV10": {"on_each_member's_sign": {"agree": 4, "disagree": 0}, "on_each_pair's_order": {"agree": 4, "disagree": 0, "too_close_to_tell": 2}, "mean_difference": -2.8, "mean_absolute_difference_as_percent_of_the_mean_size": 4.8, "mean_absolute_difference_in_changes_between_members_as_percent_of_their_mean_size": 24.9}, "LDA against r²SCAN+rVV10": {"on_each_member's_sign": {"agree": 4, "disagree": 0}, "on_each_pair's_order": {"agree": 4, "disagree": 0, "too_close_to_tell": 2}, "mean_difference": -4.55, "mean_absolute_difference_as_percent_of_the_mean_size": 7.8, "mean_absolute_difference_in_changes_between_members_as_percent_of_their_mean_size": 40.1}, "HSE06 against r²SCAN+rVV10": {"on_each_member's_sign": {"agree": 4, "disagree": 0}, "on_each_pair's_order": {"agree": 5, "disagree": 0, "too_close_to_tell": 1}, "mean_difference": -3.15, "mean_absolute_difference_as_percent_of_the_mean_size": 5.4, "mean_absolute_difference_in_changes_between_members_as_percent_of_their_mean_size": 25.5}}}, {"quantity": "the barrier to uniform reversal across the cation planes, in meV per formula unit", "methods_and_checks": ["DFT, from structures that the learned potential PET-MAD proposed. Each semilocal functional has its own relaxations, and any other method is a single point on those of r²SCAN+rVV10. A barrier is its top over the starting state, so it leaves out the larger climb from any lower structure on the way. Barriers have no measured values. The nearest checks against measurements follow, for r²SCAN+rVV10. The steepest slope of a uniform reversal's energy against its polarisation, on the route where it's least, against the coercive fields along c of (111) HfO2 films with Ce, Y or Zr: 7.7 times as large on 5 values (mark 50%). This missed our marks. Films switch by nuclei and moving walls."], "members": [{"member": "Al", "r²SCAN+rVV10": 147.3, "r²SCAN": 161.4, "PBEsol": 147.8, "LDA": 141.7, "HSE06": 178.6}, {"member": "Sc", "r²SCAN+rVV10": 143.8, "r²SCAN": 156.4, "PBEsol": 147.4, "LDA": 143.9, "HSE06": 175.5}, {"member": "Y", "r²SCAN+rVV10": 144.6, "r²SCAN": 157.5, "PBEsol": 147.6, "LDA": 142.6, "HSE06": 176.8}, {"member": "La", "r²SCAN+rVV10": 144.8, "r²SCAN": 157.1, "PBEsol": 147.5, "LDA": 144.5, "HSE06": 175.9}], "agreement": {"margin": 2.0, "all methods": {"on_each_member's_sign": {"agree": 4, "disagree": 0}, "on_each_pair's_order": {"agree": 0, "disagree": 2, "too_close_to_tell": 4}}, "r²SCAN against r²SCAN+rVV10": {"on_each_member's_sign": {"agree": 4, "disagree": 0}, "on_each_pair's_order": {"agree": 3, "disagree": 0, "too_close_to_tell": 3}, "mean_difference": 13.0, "mean_absolute_difference_as_percent_of_the_mean_size": 8.9, "mean_absolute_difference_in_changes_between_members_as_percent_of_their_mean_size": null}, "PBEsol against r²SCAN+rVV10": {"on_each_member's_sign": {"agree": 4, "disagree": 0}, "on_each_pair's_order": {"agree": 0, "disagree": 0, "too_close_to_tell": 6}, "mean_difference": 2.45, "mean_absolute_difference_as_percent_of_the_mean_size": 1.7, "mean_absolute_difference_in_changes_between_members_as_percent_of_their_mean_size": null}, "LDA against r²SCAN+rVV10": {"on_each_member's_sign": {"agree": 4, "disagree": 0}, "on_each_pair's_order": {"agree": 0, "disagree": 2, "too_close_to_tell": 4}, "mean_difference": -1.95, "mean_absolute_difference_as_percent_of_the_mean_size": 1.4, "mean_absolute_difference_in_changes_between_members_as_percent_of_their_mean_size": null}, "HSE06 against r²SCAN+rVV10": {"on_each_member's_sign": {"agree": 4, "disagree": 0}, "on_each_pair's_order": {"agree": 2, "disagree": 0, "too_close_to_tell": 4}, "mean_difference": 31.6, "mean_absolute_difference_as_percent_of_the_mean_size": 21.8, "mean_absolute_difference_in_changes_between_members_as_percent_of_their_mean_size": null}}}, {"quantity": "the barrier on the lowest free path found, in meV per formula unit", "methods_and_checks": ["DFT, from structures that the learned potential PET-MAD proposed. Each semilocal functional has its own relaxations, and any other method is a single point on those of r²SCAN+rVV10. A barrier is its top over the starting state, so it leaves out the larger climb from any lower structure on the way. On a free path the rows of atoms needn't reverse in step, so its barrier depends on the cell's size. The main method is r²SCAN+rVV10. The other methods have only the saddle that is highest in the main one. Barriers have no measured values. The nearest checks against measurements follow, for r²SCAN+rVV10. The steepest slope of a uniform reversal's energy against its polarisation, on the route where it's least, against the coercive fields along c of (111) HfO2 films with Ce, Y or Zr: 7.7 times as large on 5 values (mark 50%). This missed our marks. Films switch by nuclei and moving walls."], "members": [{"member": "Al", "r²SCAN+rVV10": 48.1, "r²SCAN": 47.2, "PBEsol": 46.8, "LDA": 43.6, "HSE06": 45.1}, {"member": "Sc", "r²SCAN+rVV10": 53.8, "r²SCAN": 58.3, "PBEsol": 53.7, "LDA": 53.1}, {"member": "Y", "note": "Its rows are in step at its top.", "r²SCAN+rVV10": 55.6, "r²SCAN": 55.0, "PBEsol": 52.7, "LDA": 49.2, "HSE06": 53.4}, {"member": "La", "r²SCAN+rVV10": 57.3, "r²SCAN": 61.6, "PBEsol": 56.6, "LDA": 56.3}]}, {"quantity": "the polarisation that reverses by the tetragonal structure, in μC/cm²", "methods_and_checks": ["DFT, from structures that the learned potential PET-MAD proposed. Each semilocal functional has its own relaxations, and any other method is a single point on those of r²SCAN+rVV10. The nearest checks against measurements follow, for r²SCAN+rVV10. The polarisation by the tetragonal route, against spontaneous ones inferred from Y-doped HfO2 films: 12% off on 3 values (mark 20%). This met our marks. That polarisation, against √3 times the remanent one of (111) HfO2 films with Ce, Y or Zr: 2.1 times as large on 5 values (mark 20%); the changes are 46% off; 2 of 2 go the right way. This missed our marks. A remanent value counts only the part of a film that is polar and switches."], "members": [{"member": "Al", "r²SCAN+rVV10": 51.7, "r²SCAN": 49.6, "PBEsol": 52.4, "LDA": 54.9}, {"member": "Sc", "r²SCAN+rVV10": 52.5, "r²SCAN": 50.8, "PBEsol": 53.1, "LDA": 55.2}, {"member": "Y", "r²SCAN+rVV10": 51.8, "r²SCAN": 49.9, "PBEsol": 52.4, "LDA": 54.4}, {"member": "La", "r²SCAN+rVV10": 51.3, "r²SCAN": 49.3, "PBEsol": 51.7, "LDA": 53.7}], "agreement": {"margin": 0.3, "all methods": {"on_each_member's_sign": {"agree": 4, "disagree": 0}, "on_each_pair's_order": {"agree": 3, "disagree": 0, "too_close_to_tell": 3}}, "r²SCAN against r²SCAN+rVV10": {"on_each_member's_sign": {"agree": 4, "disagree": 0}, "on_each_pair's_order": {"agree": 4, "disagree": 0, "too_close_to_tell": 2}, "mean_difference": -1.93, "mean_absolute_difference_as_percent_of_the_mean_size": 3.7, "mean_absolute_difference_in_changes_between_members_as_percent_of_their_mean_size": 35.1}, "PBEsol against r²SCAN+rVV10": {"on_each_member's_sign": {"agree": 4, "disagree": 0}, "on_each_pair's_order": {"agree": 5, "disagree": 0, "too_close_to_tell": 1}, "mean_difference": 0.575, "mean_absolute_difference_as_percent_of_the_mean_size": 1.1, "mean_absolute_difference_in_changes_between_members_as_percent_of_their_mean_size": 24.3}, "LDA against r²SCAN+rVV10": {"on_each_member's_sign": {"agree": 4, "disagree": 0}, "on_each_pair's_order": {"agree": 4, "disagree": 0, "too_close_to_tell": 2}, "mean_difference": 2.73, "mean_absolute_difference_as_percent_of_the_mean_size": 5.3, "mean_absolute_difference_in_changes_between_members_as_percent_of_their_mean_size": 67.6}}}, {"quantity": "the polarisation that reverses across the cation planes, in μC/cm²", "methods_and_checks": ["DFT, from structures that the learned potential PET-MAD proposed. Each semilocal functional has its own relaxations, and any other method is a single point on those of r²SCAN+rVV10. The nearest checks against measurements follow, for r²SCAN+rVV10. The polarisation by the tetragonal route, against spontaneous ones inferred from Y-doped HfO2 films: 12% off on 3 values (mark 20%). This met our marks. That polarisation, against √3 times the remanent one of (111) HfO2 films with Ce, Y or Zr: 2.1 times as large on 5 values (mark 20%); the changes are 46% off; 2 of 2 go the right way. This missed our marks. A remanent value counts only the part of a film that is polar and switches."], "members": [{"member": "Al", "r²SCAN+rVV10": 69.9, "r²SCAN": 71.5, "PBEsol": 69.5, "LDA": 68.9}, {"member": "Sc", "r²SCAN+rVV10": 66.8, "r²SCAN": 67.8, "PBEsol": 66.4, "LDA": 66.2}, {"member": "Y", "r²SCAN+rVV10": 66.7, "r²SCAN": 68.0, "PBEsol": 66.5, "LDA": 66.4}, {"member": "La", "r²SCAN+rVV10": 66.5, "PBEsol": 66.5, "LDA": 66.3}]}]}